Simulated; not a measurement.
{"formula": "C16H13Br4N", "space_group": "P-1", "property": "relaxed structure and formation energy", "method": {"name": "r²SCAN+rVV10", "program": "dft", "known_error": "On molecular and organic crystals with hydrogen in our tests, none with a Hubbard U, it put 14 formation energies 0.1 eV per atom below their measured enthalpies, and made volumes 5% too small, on average. Its competing phases and elements may have used any of our builds. Put on one zero, their energies agreed within 0.13 meV per atom in nine of ten, but about one magnetic run in fifty ended in another state."}, "notes": ["The hull is built from a list of measured and predicted phases of these elements, in the same method. Most of those were relaxed by a learned potential and then loosely by DFT, which in a few left the potential's cell as it was.", "The formation energy leaves out zero-point energy, which matters with so much hydrogen.", "The cohesive energy is relative to free atoms, and not to free molecules.", "An organic compound can lie far above the hull and still keep, since its bonds change only over high barriers.", "The groups are judged by their atoms' distances, and leave out bonds to metals.", "A label such as C1 counts that element's sites, in the structure's order.", "The formation energy is relative to graphite, H₂ molecules, N₂ molecules and solid Br₂.", "Our list of phases has no other structure of this formula, so none was compared.", "In a crystal of molecules, the gap in r²SCAN+rVV10 was typically 35 to 45% narrower than by G₀W₀ in our tests."], "values": {"formation_energy_eV_per_atom": -0.015, "energy_above_hull_meV_per_atom": 194, "cohesive_energy_eV_per_atom": 4.85, "band_gap_eV": 2.72, "gap_is_direct": false, "least_direct_gap_eV": 2.77, "density_g_per_cm3": 2.27, "volume_Å3_per_atom": 11.62, "magnetic_order": "none", "covalent_groups_of_non_metals_per_formula_unit": {"C16H13Br4N": 1}, "dimensions_of_bonding": 0, "is_polar": false, "nearest_neighbours_Å": {"C–H": 1.08, "C–C": 1.38, "C–N": 1.38, "C–Br": 1.89}, "neighbours": {"C1, C4, C8 and C12": "1 H at 1.08 Å and 2 C at 1.38 to 1.39 Å (C–C–C 117 to 119°)", "C2, C3, C11 and C14": "2 C at 1.38 to 1.40 Å (120 to 122° apart) and 1 Br at 1.89 to 1.90 Å", "C5 and C7": "3 C at 1.39 to 1.43 Å", "C6 and C10": "1 N at 1.38 Å and 2 C at 1.39 to 1.42 Å", "C9": "2 H at 1.09 and 1.10 Å (107° apart), 1 N at 1.45 Å and 1 C at 1.52 Å (N–C–C 113°)", "C13": "3 H at 1.09 Å and 1 C at 1.52 Å", "C15 and C16": "2 H at 1.09 to 1.10 Å (106° apart) and 2 C at 1.52 Å (C–C–C 112 to 114°)", "H1, H2, H3, H4, H5, H6, H7, H8, H9, H10, H11, H12 and H13": "1 C at 1.08 to 1.10 Å", "N": "3 C (2 at 1.38 and 1 at 1.45 Å)", "Br1, Br2, Br3 and Br4": "1 C at 1.89 to 1.90 Å"}, "lowest_mixture_of_other_formulas": [{"formula": "C", "share_of_atoms": 0.426}, {"formula": "CH4", "space_group": "I-43m", "share_of_atoms": 0.221, "formation_energy_eV_per_atom": -0.258, "structure_is_from": "the Materials Project"}, {"formula": "HBr", "space_group": "Cmc2_1", "share_of_atoms": 0.176, "formation_energy_eV_per_atom": -0.264, "structure_is_from": "the Materials Project"}, {"formula": "NH4Br", "space_group": "P-43m", "share_of_atoms": 0.176, "formation_energy_eV_per_atom": -0.6, "structure_is_from": "the Materials Project"}], "energy_above_that_mixture_meV_per_atom": 194}, "structure": {"cell": {"a": 8.526, "b": 9.502, "c": 11.202, "alpha": 86.84, "beta": 71.37, "gamma": 67.17}, "sites": [["C", "2i", 0.024, 0.299, 0.3671], ["C", "2i", 0.0411, 0.7557, 0.8164], ["C", "2i", 0.0493, 0.6507, 0.729], ["C", "2i", 0.0388, 0.0875, 0.1904], ["C", "2i", 0.1064, 0.1424, 0.3751], ["C", "2i", 0.1126, 0.0376, 0.2868], ["C", "2i", 0.1969, 0.0522, 0.4582], ["C", "2i", 0.231, 0.0887, 0.5631], ["C", "2i", 0.2328, 0.7509, 0.2457], ["C", "2i", 0.2559, 0.897, 0.4158], ["C", "2i", 0.3253, 0.9714, 0.6234], ["C", "2i", 0.3558, 0.7785, 0.4733], ["C", "2i", 0.3541, 0.28, 0.048], ["C", "2i", 0.3902, 0.8181, 0.5769], ["C", "2i", 0.4195, 0.6829, 0.1474], ["C", "2i", 0.4572, 0.7905, 0.0465], ["H", "2i", 0.0187, 0.381, 0.4333], ["H", "2i", 0.0446, 0.009, 0.1212], ["H", "2i", 0.1277, 0.7787, 0.2019], ["H", "2i", 0.1847, 0.2068, 0.5976], ["H", "2i", 0.2122, 0.6689, 0.3156], ["H", "2i", 0.2522, 0.3087, 1.0012], ["H", "2i", 0.3333, 0.3857, 0.0966], ["H", "2i", 0.3302, 0.2021, 0.1203], ["H", "2i", 0.3584, 0.8216, -0.0033], ["H", "2i", 0.4071, 0.6594, 0.4396], ["H", "2i", 0.4328, 0.5771, 0.1028], ["H", "2i", 0.4393, 0.8975, 0.0918], ["H", "2i", 0.4787, 0.3515, 0.8051], ["N", "2i", 0.2013, 0.8901, 0.3136], ["Br", "2i", 0.1282, 0.687, 0.9532], ["Br", "2i", 0.153, 0.4371, 0.7422], ["Br", "2i", 0.3573, 0.0254, 0.772], ["Br", "2i", 0.4685, 0.3423, 0.3471]], "relaxed_in": "r²SCAN+rVV10", "before_relaxation": {"source": "a measured one from the Crystallography Open Database", "space_group": "P-1", "cell": {"a": 8.713, "b": 9.571, "c": 11.338, "alpha": 87.22, "beta": 72.01, "gamma": 67.67}, "sites": [["C", "2i", 0.0301, 0.2926, 0.3683], ["C", "2i", 0.033, 0.7618, 0.8138], ["C", "2i", 0.0404, 0.6579, 0.7274], ["C", "2i", 0.045, 0.0845, 0.193], ["C", "2i", 0.1094, 0.1384, 0.3751], ["C", "2i", 0.1159, 0.0363, 0.2883], ["C", "2i", 0.1984, 0.049, 0.4576], ["C", "2i", 0.2321, 0.0848, 0.5618], ["C", "2i", 0.2397, 0.7502, 0.244], ["C", "2i", 0.2565, 0.8966, 0.415], ["C", "2i", 0.3235, 0.9702, 0.6212], ["C", "2i", 0.3534, 0.7801, 0.4731], ["C", "2i", 0.3627, 0.2775, 0.042], ["C", "2i", 0.3859, 0.818, 0.5743], ["C", "2i", 0.4196, 0.6866, 0.151], ["C", "2i", 0.4566, 0.7883, 0.0498], ["H", "2i", 0.0241, 0.3614, 0.4265], ["H", "2i", 0.0498, 0.0156, 0.1356], ["H", "2i", 0.1541, 0.7705, 0.2008], ["H", "2i", 0.1932, 0.1854, 0.591], ["H", "2i", 0.2257, 0.6748, 0.3021], ["H", "2i", 0.2779, 0.297, 0.9993], ["H", "2i", 0.3465, 0.3705, 0.0819], ["H", "2i", 0.3481, 0.207, 0.1034], ["H", "2i", 0.3721, 0.8101, 0.0054], ["H", "2i", 0.3945, 0.6794, 0.4435], ["H", "2i", 0.4358, 0.5914, 0.1126], ["H", "2i", 0.4406, 0.8836, 0.0879], ["H", "2i", 0.4954, 0.3353, 0.8051], ["N", "2i", 0.2045, 0.8899, 0.3138], ["Br", "2i", 0.1176, 0.6946, 0.9483], ["Br", "2i", 0.1424, 0.4477, 0.7393], ["Br", "2i", 0.3572, 0.0229, 0.7662], ["Br", "2i", 0.4779, 0.3385, 0.3497]]}}, "measured": ["Measured at an unlisted temperature: a = 8.713 Å, b = 9.571 Å, c = 11.338 Å, α = 87.22°, β = 72.01° and γ = 67.67° (Novina et al., Acta Crystallographica E, 2012; COD 2234549). The relaxed volume is 4.7% smaller. In the measured cell, the relaxed fractional coordinates put every atom but H within 0.13 Å of its measured place, and every H within 0.23 Å. A measured place of H is often rough, above all where it was found with X-rays, which hardly see H and put it too near the atom that it is bonded to."], "notes_on_the_results": {"notes": ["DFT reaches this structure both by itself and after a learned potential has taken the relaxation's first steps. No distortion of lower symmetry was looked for, except any that an order of spins or orbitals brings, so the crystal may be unstable against one.", "The strongest bonds, judged by their lengths, form separate C₁₆H₁₃NBr₄ groups, and the shortest contact between those is H–H at 2.30 Å. Between atoms other than H it is C–C at 3.37 Å.", "No moments survive from a start with parallel spins.", "The band gap is indirect, from the zone-boundary point k = (0.5, 0.5, 0.5) to the zone-boundary point k = (0.5, 0, 0.5). The least direct gap lies at the zone-boundary point k = (0.5, 0, 0). Here k is in the reciprocal axes of the conventional cell."]}, "run_times": {"relaxation_and_ground_state": ["The learned potential PET-MAD, first guess at the structure, which DFT may not use (68 atoms): 24 s on 4 vCPUs (Intel Xeon).", "r²SCAN+rVV10 single point, 2 runs (68 atoms, 12 k-points, spin-polarised): 13 to 25 s each on 16 vCPUs.", "r²SCAN+rVV10 relaxation, 4 runs (68 atoms): from 10 s (18 k-points, 2 steps) to 27 s (60 k-points, 2 steps) on 16 vCPUs (AMD EPYC), summing to 76 s.", "r²SCAN+rVV10 single point with band energies, 3 runs (68 atoms, 18 k-points): from 15 s (bands at 15 k-points) to 40 s (bands at 98 k-points) on 16 vCPUs (AMD EPYC), summing to 84 s.", "Together these used 54 vCPU-minutes."]}}